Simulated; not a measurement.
{"property": "how strain changes a hop's barrier", "host": "θ-Al2O3", "formula": "Al2O3", "defect": "Cl on a site of O paired with a vacancy of O", "symbol": "Cl_O–v_O", "method": "Plane-wave PAW DFT, in a supercell of 190 sites with one k-point away from Γ, Gaussian smearing of 0.01 eV and no symmetry, at 0 K and without vibrations, dispersion or spin–orbit coupling. The starts are the lowest form and the highest saddle of the lowest path for long-range travel that a search with elastic bands had found in r²SCAN, without strain and with an older build. That path keeps the vacancy within 4.3 Å of the guest. r²SCAN relaxed the atoms to 0.005 eV/Å without strain, and to 0.01 at each strain of the series. The saddle, to twice those forces, came from a minimum-mode search that tested its curvature and order once but not its ends, and was mostly followed by relaxations across that mode and our own Newton steps along it. HSE06, PBEsol and DD-r²SCAN each moved the atoms again, without strain. Each method has its own lattice and elastic constants, and its cutoff's middle is 570 eV in r²SCAN, 510 eV in HSE06, 510 eV in PBEsol and 570 eV in DD-r²SCAN. DD-r²SCAN is a dielectric-dependent global hybrid on r²SCAN, whose 33.2% of exact exchange is the inverse of r²SCAN's optical permittivity. Each relaxed cell was searched for lower electronic states. A strained one starts from the unstrained structure and magnetic order, so another form may come lower under strain. Dipoles come from the stress less the perfect supercell's, averaged over the defect's own symmetry. Charged formation energies have Kumagai and Oba's correction, with r²SCAN's static permittivity and its slope in the strain. Their dipoles take the band edge's own slope, in place of the program's estimated offset. A barrier is a plain difference of energies.", "known_error": "This kind missed its check against measurements. The main methods missed five measured migration volumes, all small, by 93% of their mean size on average. Only one was in a host with a gap, germanium, where r²SCAN has the right sign but over twice the size. No saddle's anisotropy was checked. A migration volume can depend on the supercell's size, mostly in oxides and Ge. In r²SCAN a larger supercell changed 13 of 77 migration volumes by over 10% and 0.5 Å³, with a median of 19% among those. Ten of them were among the 32 in oxides, and two among the five in Ge.", "definitions": "Strain and stress are positive in tension. The conventional cell's a lies along x and its b in the plane of x and y, and tensors are listed as xx, yy, zz, yz, xz and xy. The elastic dipole is minus the formation energy's slope in the strain, with the atoms' chemical potentials fixed. The relaxation volume is that energy's slope in the pressure, where 1 Å³ is 6.24 meV/GPa. It's the crystal's change of volume at a fixed number of sites. An atom's listed neighbours are only its nearest, and may leave out bonds that are over about a tenth longer. So these volumes and the series leave out the new site that a vacancy's atom may take elsewhere, which its formation volume and enthalpy would include. A charged defect's values depend on where its electrons go, and have the Fermi level tied to the valence band's top unless they name the conduction band. Where a strain splits either edge, dipoles and slopes take its mean. The barrier is the saddle's energy over the lowest form's, which needn't lie beside it, and leaves out the defect's formation. The migration dipole is the saddle's less the mean over the lowest form's orientations, and a positive migration volume means that pressure raises the barrier. Under biaxial strain the crystal is a film on the named plane with a free face, and under uniaxial stress a bar along the named direction with free sides, both by linear elasticity.", "notes": ["Another saddle on the path lay within 0.15 eV of this one, and could become the highest under strain.", "Another path's top lay within 0.15 eV of this saddle, and could come lower under strain.", "This charge needn't be the stable one at a given Fermi level.", "Without strain, one such path runs only along one line, or any equivalent one, and the search found none as low that spreads further.", "In r²SCAN the program doubted the state or energy of the saddle (replaced_spins).", "PBEsol has no value for the saddle, since its spin was shared out differently.", "In r²SCAN the search for lower electronic states lowered the saddle by 0.20 eV, and the values are for that lower state."], "host_crystal": {"space_group": "C2/m", "a_b_c_Å": {"r²SCAN": [11.809, 2.91, 5.621], "HSE06": [11.802, 2.908, 5.615], "PBEsol": [11.814, 2.919, 5.635], "DD-r²SCAN": [11.706, 2.886, 5.578]}, "β_in_r²SCAN_degrees": 104.1, "volume_per_atom_Å3": {"r²SCAN": 9.37, "HSE06": 9.35, "PBEsol": 9.42, "DD-r²SCAN": 9.14}, "bulk_modulus_GPa": {"r²SCAN": 203, "HSE06": 203, "PBEsol": 190, "DD-r²SCAN": 219}, "elastic_constants_in_r²SCAN_GPa": {"C11": 298, "C12": 123, "C13": 147, "C15": -30, "C22": 428, "C23": 71, "C25": 16, "C33": 444, "C35": 17, "C44": 83, "C46": 23, "C55": 113, "C66": 133}, "band_gap_eV": {"r²SCAN": 5.57, "HSE06": 6.6, "PBEsol": 4.55, "DD-r²SCAN": 8.9}, "gap_under_pressure_meV_per_GPa": {"r²SCAN": 44.9, "HSE06": 45.4, "PBEsol": 44.9, "DD-r²SCAN": 45.2}}, "lowest_form": {"charge": 1, "net_spin_μB": 0, "structure_in_r²SCAN": {"point_group_within_0.1_Å": "1", "in_words": "One Cl has 3 Al at 2.26 to 2.30 Å, and lies 0.35 Å from a site of O, which in the perfect crystal has 3 neighbours at a mean 1.83 Å. A site of O, which in the perfect crystal has 3 neighbours at a mean 1.79 Å, is empty, with 1 Al at 1.42 Å, 1 Al at 1.64 Å and 1 Al at 1.97 Å from its middle. The host's other largest moves are Al by 0.64 Å.", "nearest_atoms_Å": ["Cl 0.81 -0.73 0.89", "Al -0.16 -0.50 -1.14", "Al 0.08 2.07 -0.61", "Al -2.75 0.74 -1.25", "Al 0.18 0.88 2.40", "Al 0.16 -2.34 2.40"]}, "Bader_charges_and_volumes_in_r²SCAN": "Cl -0.92 e and 19.2 Å³; the perfect host's Al +2.59 e and 3.3 Å³; the perfect host's O -1.73 e and 13.4 Å³", "elastic_dipole_eV": {"r²SCAN": [7.0, 4.5, 15.4, 0.1, 1.6, 0.1], "HSE06": [7.0, 4.3, 15.0, 0.1, 1.8, 0.1], "PBEsol": [6.0, 3.9, 13.6, 0.2, 1.6, 0.0], "DD-r²SCAN": [7.6, 5.0, 16.2, 0.1, 1.8, 0.0]}, "relaxation_volume_Å3": {"r²SCAN": 6.7, "HSE06": 6.6, "PBEsol": 6.2, "DD-r²SCAN": 6.7}, "relaxation_volume_with_the_Fermi_level_at_the_conduction_band_Å3": {"r²SCAN": 13.9, "HSE06": 13.9, "PBEsol": 13.4, "DD-r²SCAN": 13.9}}, "saddle": {"charge": 1, "net_spin_μB": 0, "structure_in_r²SCAN": {"point_group_within_0.1_Å": "1", "in_words": "One Cl has 3 Al at 2.22 to 2.35 Å and 1 O at 2.66 Å, and lies 0.35 Å from a site of O, which in the perfect crystal has 3 neighbours at a mean 1.83 Å. One O lies between the sites, with 2 Al at 1.81 to 1.85 Å. A site of O, which in the perfect crystal has 3 neighbours at a mean 1.83 Å, is empty, with 1 Al at 1.58 Å and 2 Al at 1.98 to 2.01 Å from its middle. A site of O, which in the perfect crystal has 3 neighbours at a mean 1.83 Å, is empty, with 1 Al at 1.58 Å and 2 Al at 1.97 to 1.98 Å from its middle. The host's other largest moves are Al by 0.55 Å. The largest moments, in μB, are -0.20 on Al, 0.18 on Al, -0.14 on Al and 0.11 on Al.", "nearest_atoms_Å": ["O 0.22 0.74 -0.03", "Cl -0.68 -1.75 0.28", "Al -1.15 1.19 -1.11", "Al 1.61 -0.13 0.85", "Al 1.74 1.32 -1.91", "Al -1.34 -0.13 1.86", "Al 1.81 -1.74 -1.93", "Al -1.33 2.79 1.68", "Al -1.56 -1.67 -1.76", "Al -1.35 -3.33 1.77"]}, "Bader_charges_and_volumes_in_r²SCAN": "Cl -0.92 e and 18.9 Å³; O -1.91 e and 15.4 Å³", "elastic_dipole_eV": {"r²SCAN": [1.4, 15.6, 21.8, -1.7, -5.9, 2.6], "HSE06": [1.1, 15.3, 21.8, -1.7, -5.8, 2.5], "DD-r²SCAN": [1.2, 16.2, 22.3, -1.8, -6.3, 2.0]}, "relaxation_volume_Å3": {"r²SCAN": 8.7, "HSE06": 8.4, "DD-r²SCAN": 8.1}, "relaxation_volume_with_the_Fermi_level_at_the_conduction_band_Å3": {"r²SCAN": 15.8, "HSE06": 15.7, "DD-r²SCAN": 15.3}}, "hop": {"largest_moves_between_its_ends": "O by (-2.5, 1.5, 1.2) Å", "barrier_eV": {"r²SCAN": 4.4, "HSE06": 4.53, "DD-r²SCAN": 4.71}, "migration_dipole_eV": {"r²SCAN": [-5.6, 11.0, 6.4, -1.7, -7.5, 2.6], "HSE06": [-5.9, 11.0, 6.8, -1.7, -7.6, 2.5], "DD-r²SCAN": [-6.5, 11.1, 6.2, -1.8, -8.1, 2.0]}, "migration_volume_Å3": {"r²SCAN": 2.0, "HSE06": 1.9, "DD-r²SCAN": 1.4}, "slopes_of_the_barrier": {"meV_per_%_of_biaxial_strain": {"(0 0 1)": {"r²SCAN": -7, "HSE06": -2, "DD-r²SCAN": 1}}, "meV_per_%_of_strain_under_uniaxial_stress": {"[1 0 0]": {"r²SCAN": 129, "HSE06": 133, "DD-r²SCAN": 139}}}, "classical_rates_with_an_assumed_prefactor_of_1e13_per_s": {"at_400_°C": {"log10_of_hops_per_s": {"r²SCAN": -19.9, "HSE06": -20.9, "DD-r²SCAN": -22.3}, "factor_at_1_GPa_of_pressure": {"r²SCAN": 0.81, "HSE06": 0.82, "DD-r²SCAN": 0.86}, "range_of_the_methods_in_decades": 2.3}}}, "agreement_of_the_methods": "Each of the defect's volumes and slopes has 3 to 4 methods. Of the 6 that aren't close to zero, they agree on every sign, and their range is a median 7% of the largest size.", "series_in_r²SCAN": {"hydrostatic_pressure": {"volume_change_%": [-1.5, 0.0, 1.5], "pressure_GPa": [3.14, 0.0, -2.97], "lowest_form": {"mean_distance_from_Cl_to_its_3_nearest_Al_Å": [2.275, 2.284, 2.292], "mean_distance_from_an_empty_site_of_O_to_its_neighbours_Å": [1.659, 1.676, 1.693]}, "saddle": {"mean_distance_from_Cl_to_its_3_nearest_Al_Å": [2.272, 2.28, 2.29], "mean_distance_from_an_empty_site_of_O_to_its_neighbours_less_any_that_has_left_its_site_Å": [1.837, 1.852, 1.867]}, "barrier_eV": [4.436, 4.4, 4.361]}, "biaxial_strain_on_(0 0 1)": {"strain_%": [-2.0, -1.0, 0.0, 1.0, 2.0], "stress_GPa": [-8.51, -4.3, 0.0, 4.27, 8.45], "volume_change_per_unit_strain": 1.5, "lowest_form": {"mean_distance_from_Cl_to_its_3_nearest_Al_Å": [2.284, 2.283, 2.284, 2.285, 2.288], "mean_distance_from_an_empty_site_of_O_to_its_neighbours_Å": [1.635, 1.654, 1.676, 1.699, 1.723]}, "saddle": {"mean_distance_from_Cl_to_its_3_nearest_Al_Å": [2.287, 2.282, 2.28, 2.28, 2.281], "mean_distance_from_an_empty_site_of_O_to_its_neighbours_less_any_that_has_left_its_site_Å": [1.846, 1.848, 1.852, 1.856, 1.861]}, "barrier_eV": [4.424, 4.41, 4.4, 4.395, 4.393]}, "uniaxial_stress_along_[1 0 0]": {"strain_%": [-1.0, 0.0, 1.0], "stress_GPa": [-2.09, 0.0, 2.14], "volume_change_per_unit_strain": 0.45, "lowest_form": {"mean_distance_from_Cl_to_its_3_nearest_Al_Å": [2.286, 2.284, 2.282], "mean_distance_from_an_empty_site_of_O_to_its_neighbours_Å": [1.663, 1.676, 1.689]}, "saddle": {"mean_distance_from_Cl_to_its_3_nearest_Al_Å": [2.283, 2.28, 2.278], "mean_distance_from_an_empty_site_of_O_to_its_neighbours_less_any_that_has_left_its_site_Å": [1.858, 1.852, 1.845]}, "barrier_eV": [4.276, 4.4, 4.534]}}, "run_times": ["r²SCAN relaxation and search for lower states of the perfect supercell, in the DFT code (190 atoms): 121 s on 8 vCPUs (AMD EPYC).", "r²SCAN relaxation and search for lower states, in the DFT code (189 atoms): 201 s on 8 vCPUs (AMD EPYC 9755).", "r²SCAN relaxations and searches for lower states under strain of the perfect supercell, in the DFT code, 3 runs (190 atoms): 175 to 450 s each on 8 vCPUs (AMD EPYC).", "r²SCAN relaxations and searches for lower states under strain, in the DFT code (189 atoms): 1,094 s on 8 vCPUs (AMD EPYC 9755).", "r²SCAN saddle search and search for lower states, in the DFT code (189 atoms): 2,857 s on 8 vCPUs (AMD EPYC 9755).", "r²SCAN saddle searches and searches for lower states under strain, in the DFT code (189 atoms): 2,066 s on 8 vCPUs (AMD EPYC 9755).", "HSE06 relaxation and search for lower states of the perfect supercell, in the DFT code (190 atoms): 25 s on one H200.", "HSE06 relaxation and search for lower states, in the DFT code (189 atoms): 26 s on one H100.", "HSE06 saddle search and search for lower states, in the DFT code (189 atoms): 47 s on one H100.", "PBEsol relaxation and search for lower states of the perfect supercell, in the DFT code (190 atoms): 55 s on 8 vCPUs (AMD EPYC).", "PBEsol relaxation and search for lower states, in the DFT code (189 atoms): 122 s on 8 vCPUs (AMD EPYC 9755).", "PBEsol saddle search and search for lower states, in the DFT code (189 atoms): 2,376 s on 8 vCPUs (AMD EPYC 9755).", "DD-r²SCAN relaxation and search for lower states of the perfect supercell, in the DFT code (190 atoms): 34 s on one H200.", "DD-r²SCAN relaxation and search for lower states, in the DFT code (189 atoms): 36 s on one H100.", "DD-r²SCAN saddle search and search for lower states, in the DFT code (189 atoms): 187 s on one H100."]}